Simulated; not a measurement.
{"formula": "Ba6AgN2", "space_group": "C2/m", "property": "Bader charges", "method": {"name": "r²SCAN+rVV10, with Bader's analysis of the density", "program": "our DFT code", "known_error": "In our tests on over 100 crystals, our DFT code's and VASP's mean charges of an element differed by 0.01 e in the median, and by about 0.3 e at most, in perchlorates, where our DFT code's match a calculation with all the electrons."}, "notes": ["Sites are numbered by element in the order of the structure's list, and are given only where an element's atoms differ by 0.05 e or more.", "A Bader charge is not an oxidation state: in a salt it's usually smaller, and in an alloy it also counts how the atoms share the space.", "Our own script averages the atoms' charges, and gives any maximum of the density on a bond between two like atoms of a non-metal or metalloid to those atoms."], "caution": "Some of these results are doubtful; see the notes after them.", "structure": {"cell": {"a": 14.727, "b": 5.312, "c": 10.129, "beta": 108.83}, "sites": [["Ba", "4i", 0.0701, 0, 0.7144], ["Ba", "4i", 0.3004, 0, 0.437], ["Ba", "4i", 0.3515, 0, 0.8735], ["Ag", "2a", 0, 0, 0], ["N", "4i", 0.2196, 0, 0.6451]], "relaxed_in": "r²SCAN+rVV10", "starting_structure": "a calculated one from the Alexandria database"}, "values": {"mean_charges_e": null}, "ground_state": {"method": "r²SCAN+rVV10", "program": "our DFT code", "energy_above_hull_meV_per_atom": 75, "magnetic_order": "ferromagnetic", "kind_of_order_is_decided_in_this_method": false}, "notes_on_the_results": {"notes": ["A run for this analysis departs from the ground state's: a moment differs by 0.28 μB. So one of the two isn't converged, or they are in different states. For that reason its figures, which follow, don't count as the crystal's values.", "Bader charges, in e, as each element's mean: Ba +0.93, Ag −1.48 and N −1.87.", "The density has maxima away from the nuclei, whose 0.39 electrons per formula unit belong to no atom.", "Where an element's atoms differ, their charges by site are: Ba1 +0.75, Ba2 +1.11 and Ba3 +0.94.", "The atoms' regions have mean volumes, in Å³, of: Ba 43.2, Ag 56.3 and N 24.1. They leave out 3% of the cell, where the density is under 0.001 electrons per bohr³ or belongs to no atom.", "The remaining notes are on the crystal's structure and ground state.", "The magnetic order is undecided, since no order with opposed spins was tried. DFT often gives a metal weak moments that the real one lacks, so this one's may not be real."]}, "run_times": {"this_property": ["Our DFT code, r²SCAN+rVV10 single point with Bader charges (9 atoms, 240 k-points, spin-polarised): 92 s on 16 vCPUs (Intel Xeon)."]}}